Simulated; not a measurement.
{"formula": "Cu2HgGeS4", "space_group": "I-42m", "property": "Bader charges", "method": {"name": "r²SCAN, with Bader's analysis of the density", "program": "our DFT code", "known_error": "In our tests on over 100 crystals, our DFT code's and VASP's mean charges of an element differed by 0.01 e in the median, and by about 0.3 e at most, in perchlorates, where our DFT code's match a calculation with all the electrons."}, "notes": ["A Bader charge is not an oxidation state: in a salt it's usually smaller, and in an alloy it also counts how the atoms share the space.", "Our own script averages the atoms' charges, and gives any maximum of the density on a bond between two like atoms of a non-metal or metalloid to those atoms.", "The values leave out spin–orbit coupling.", "The remaining notes are on the crystal's structure and ground state.", "The ground state's two gaps alone don't show whether spin–orbit coupling has inverted the bands.", "r²SCAN puts Cu's and Ag's filled d levels too high, so such a compound's gap is typically 0.6 to 1.1 eV too narrow, and can close."], "values": {"mean_charges_e": {"Cu": 0.55, "Hg": 0.59, "Ge": 1.35, "S": -0.76}, "mean_basin_volumes_Å3": {"Cu": 13.8, "Hg": 23.6, "Ge": 13.5, "S": 23.6}}, "structure": {"cell": {"a": 5.507, "c": 10.494}, "sites": [["Cu", "4d", 0, 0.5, 0.25], ["Hg", "2a", 0, 0, 0], ["Ge", "2b", 0, 0, 0.5], ["S", "8i", 0.2251, 0.2251, 0.365]], "relaxed_in": "r²SCAN", "starting_structure": "a measured one from the Crystallography Open Database"}, "ground_state": {"method": "r²SCAN", "program": "our DFT code", "energy_above_hull_meV_per_atom": 0, "magnetic_order": "none"}, "run_times": {"this_property": ["Our DFT code, r²SCAN single point with Bader charges (8 atoms, 245 k-points): 18 s on 4 vCPUs (Intel Xeon)."]}}